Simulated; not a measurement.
{"formula": "LaAg4In", "space_group": "F-43m", "property": "elastic stiffness", "method": {"name": "r²SCAN, from the stresses under strains of about 1% with the atoms relaxed, at 0 K", "program": "dft", "known_error": "In our tests of r²SCAN on semiconductors and insulators without moments, the bulk modulus was typically 6% from the measured one (167 crystals), and the shear modulus 4%, mostly too high (57). The strained cells have tetrahedra with Blöchl's correction."}, "notes": ["The constants are the independent ones, in Voigt's notation.", "The first three moduli are a polycrystal's, as Hill's means of Reuss's and Voigt's bounds, and they give the sound speeds and the Debye temperature. The hydrostatic bulk modulus is a single crystal's, in the limit of zero pressure. The minimum conductivity is Cahill's estimate of what vibrations alone would carry in the same solid fully disordered, at high temperature, and isn't the crystal's.", "An elastically stable crystal can still have unstable vibrations.", "The remaining notes are on the crystal's structure and ground state.", "In an intermetallic compound, boride, carbide or silicide of a transition metal, the gap in r²SCAN can be too wide as well as too narrow."], "values": {"bulk_modulus_GPa": 82.8, "shear_modulus_GPa": 33.8, "young_modulus_GPa": 89.1, "poisson_ratio": 0.32, "elastically_stable": true, "elastic_constants_GPa": {"C11": 117, "C12": 65.8, "C44": 40.7}, "density_g_per_cm3": 8.96, "hydrostatic_bulk_modulus_GPa": 82.8, "bulk_modulus_bounds_GPa": [82.8, 82.8], "shear_modulus_bounds_GPa": [32.9, 34.6], "universal_anisotropy_index": 0.26, "bulk_over_shear_modulus": 2.45, "young_moduli_along_x_y_z_GPa": [69.4, 69.4, 69.4], "linear_compressibilities_along_x_y_z_per_TPa": [4.03, 4.03, 4.03], "longitudinal_sound_speed_km_per_s": 3.78, "transverse_sound_speed_km_per_s": 1.94, "mean_sound_speed_km_per_s": 2.17, "debye_temperature_K": 234, "minimum_lattice_thermal_conductivity_W_per_m_K": 0.56}, "structure": {"cell": {"a": 7.979}, "sites": [["La", "4a", 0, 0, 0], ["Ag", "16e", 0.6245, 0.6245, 0.6245], ["In", "4c", 0.25, 0.25, 0.25]], "relaxed_in": "r²SCAN", "starting_structure": "a calculated one from the Alexandria database"}, "ground_state": {"method": "r²SCAN", "program": "dft", "energy_above_hull_meV_per_atom": 0, "magnetic_order": "none"}, "run_times": {"this_property": ["r²SCAN relaxation in a fixed cell for the elastic constants, 2 runs (6 atoms, 12×12×12 k-mesh, 4 steps): 22 to 23 s each on 16 vCPUs (AMD EPYC)."]}}